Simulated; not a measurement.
{"material": "amorphous Zr₃₆Hf₂₃Al₂₂Si₁₉ oxynitride with 37% N", "family": "amorphous high-κ oxides", "design": {"base": "Zr", "second": "Si", "second_percent": 19, "third": "Hf", "third_percent": 23, "fourth": "Al", "fourth_percent": 22, "nitrogen": 37}, "nominal_atomic_percent": {"Al": 8.48, "Hf": 8.86, "N": 22.74, "O": 38.72, "Si": 7.32, "Zr": 13.87}, "method": "One cell of this glass, which learned potentials quenched from the melt and DFT then relaxed. One cell's values scatter about the glass's. Springs kept the hot anions from pairing. So fast a quench leaves more disorder than a real glass has, and the composition may really crystallise or unmix. VASP then calculated the cells in r²SCAN+rVV10 at one k-point, without spin. A cell counts as relaxed if no force is over 0.15 eV/Å. A learned potential proposes how the ions follow a strain or a field, and directions in which it slides are pinned. That can leave one cell's modulus a fifth too high. The moduli are Voigt's averages, an upper bound. Neighbours are counted within 1.32 times the cation's usual distance to its three nearest anions, and their means are over the cations. The mean bond length averages each kind of bond's median. The formation energy is from the elements' crystals and molecules, whose runs had their own cutoff and k-meshes, with no correction. The electrons' responses are plain r²SCAN's. The spectrum is of independent electrons on a finer mesh, with the empty bands raised by HSE06's shift. Tauc's line is fitted where α is 30,000 to 200,000 per cm, and no gap is given where it ends well below the cells' lowest transitions. The index is at 633 nm, from ε∞ in a finite field, with that spectrum's dispersion.", "check_against_measurements": {"summary": "Against measurements on dense films and bulk glasses of oxides and oxynitrides, this method's mean error, and its root-mean-square error in a change, were: density 1% low and 5% (45 cases); Young's modulus 18% low and 21% (29 cases); index 1% high and 3% (34 cases); dielectric constant κ 3% low and 37% (76 cases); Tauc gap 13% low and 23% (31 cases, and 1 with no value). Over amorphous materials of all sorts, they were 1% high and 2% for 50 bond lengths, and 1% high and 13% for 53 coordination numbers. No formation energy or thermal conductivity was compared.", "properties": {"density": {"bar": "met", "least_change_taken_as_resolved": "12%"}, "Young's modulus": {"bar": "missed, with an error in a change of 21% (23% among films), against a bar of 11% and 64% for predicting no change", "least_change_taken_as_resolved": "26%"}, "refractive index": {"bar": "missed, with an error in a change of 4.1% among films, against a bar of 3.5% and 19% for predicting no change", "least_change_taken_as_resolved": "7%"}, "dielectric constant κ": {"bar": "missed, with an error in a change of 37% (45% among films), against a bar of 15% and 90% for predicting no change", "least_change_taken_as_resolved": "57%"}, "Tauc gap": {"bar": "missed, with an error in a change of 23%, against a bar of 9% and 39% for predicting no change", "least_change_taken_as_resolved": "26%"}, "mean bond length": {"bar": "missed, with an error in a change of 2.7% among films, against a bar of 2% and 22% for predicting no change", "least_change_taken_as_resolved": "4%"}, "mean coordination number": {"bar": "missed, with an error in a change of 13% (15% among films), against a bar of 10% and 69% for predicting no change", "least_change_taken_as_resolved": "17%"}}}, "known_limit": "In the comparison with measurements, five of nine films with much La or Zr had a calculated κ of 1.6 to 1.8 times the measured one, though two of LaLuO₃ had a third too little. So a rise in κ that comes from adding either may not be real.", "atoms_in_the_cell": {"Al": 9, "Hf": 9, "N": 23, "O": 39, "Si": 7, "Zr": 14}, "density_g_per_cm3": 5.652, "youngs_modulus_gpa": 167.083, "mean_coordination": 5.282, "mean_bond_length_angstrom": 2.031, "formation_energy_ev_per_atom": -2.658, "static_dielectric_constant": 16.191, "refractive_index": 2.206, "tauc_gap_ev": 3.472, "bulk_modulus_gpa": 124.647, "shear_modulus_gpa": 65.441, "electronic_dielectric_constant": 4.633, "hse06_gap_between_levels_at_gamma_ev": 3.355, "failures": [], "structure_from_the_learned_potential": {"cubic_cell_side_angstrom": 10.798, "positions_angstrom": {"Al": [[2.749, 2.049, 7.032], [5.518, 1.618, 1.869], [0.327, 5.679, 2.397], [8.031, 5.319, 8.628], [4.25, 1.921, 4.47], [0.875, 8.642, 2.854], [5.768, 5.698, 10.429], [6.387, 1.394, 10.186], [6.195, 7.542, 7.939]], "Hf": [[6.217, 9.742, 4.383], [4.6, 10.593, 7.331], [7.28, 1.811, 4.634], [10.336, 9.686, 10.339], [3.818, 3.187, 9.565], [8.066, 4.208, 2.561], [9.57, 9.837, 4.873], [1.038, 3.698, 4.847], [2.204, 10.247, 4.86]], "N": [[9.285, 5.935, 2.127], [2.855, 7.064, 9.559], [9.361, 0.424, 0.613], [8.949, 1.13, 6.204], [1.792, 8.183, 4.516], [6.763, 8.534, 2.602], [2.914, 10.605, 3.067], [3.488, 0.885, 5.824], [3.789, 9.492, 9.17], [3.29, 1.274, 8.634], [0.013, 2.105, 4.374], [8.376, 3.661, 4.475], [9.583, 3.011, 1.428], [0.959, 2.467, 6.796], [6.299, 0.385, 5.917], [5.66, 7.369, 9.673], [4.645, 5.581, 1.187], [0.533, 5.373, 0.444], [10.622, 7.776, 9.251], [7.557, 4.442, 7.107], [10.068, 8.119, 3.769], [8.872, 9.767, 8.762], [8.363, 0.174, 3.421]], "O": [[5.59, 3.032, 5.213], [5.11, 2.33, 0.123], [3.757, 3.484, 7.424], [7.821, 8.804, 5.128], [2.937, 3.927, 0.569], [9.123, 8.457, 0.697], [5.62, 0.752, 3.524], [3.955, 8.096, 0.931], [6.709, 5.789, 3.029], [1.146, 1.46, 1.596], [3.027, 0.41, 0.357], [0.471, 10.71, 5.999], [0.451, 5.519, 4.192], [10.01, 8.421, 6.682], [8.756, 6.226, 5.285], [10.467, 2.41, 9.821], [6.067, 0.819, 8.591], [6.122, 9.169, 7.384], [2.988, 3.399, 4.675], [7.572, 5.483, 10.38], [7.873, 2.256, 9.983], [9.695, 5.116, 9.053], [1.285, 10.204, 9.28], [1.473, 4.134, 2.593], [5.335, 4.502, 9.109], [6.853, 2.648, 2.433], [1.751, 6.77, 6.793], [5.232, 6.433, 6.774], [3.171, 9.102, 6.64], [1.794, 3.788, 9.274], [1.429, 7.096, 2.062], [4.73, 8.426, 4.405], [6.382, 0.319, 0.82], [8.033, 7.131, 8.122], [0.304, 10.352, 3.523], [10.276, 4.556, 6.383], [1.067, 9.614, 1.227], [4.151, 2.422, 2.686], [3.856, 6.009, 3.838]], "Si": [[8.677, 4.664, 5.805], [9.332, 8.246, 8.181], [10.628, 1.436, 5.953], [4.224, 8.118, 10.077], [9.2, 2.03, 0.055], [2.808, 10.794, 9.616], [2.107, 0.084, 1.671]], "Zr": [[7.867, 9.969, 1.56], [3.365, 7.31, 5.456], [9.563, 6.394, 0.058], [5.483, 4.402, 6.822], [5.114, 7.166, 2.528], [2.528, 6.24, 0.521], [7.629, 0.09, 7.489], [3.562, 4.274, 2.659], [0.12, 7.037, 5.423], [1.825, 8.232, 8.327], [8.206, 7.211, 3.528], [0.137, 3.717, 8.281], [10.136, 1.253, 2.634], [0.932, 3.376, 0.565]]}}, "structure_relaxed_by_dft": {"cubic_cell_side_angstrom": 10.785, "positions_angstrom": {"Al": [[2.746, 2.053, 7.03], [5.508, 1.605, 1.892], [0.331, 5.652, 2.388], [8.021, 5.306, 8.621], [4.254, 1.954, 4.478], [0.876, 8.62, 2.855], [5.757, 5.688, 10.422], [6.345, 1.383, 10.196], [6.197, 7.547, 7.904]], "Hf": [[6.218, 9.735, 4.406], [4.599, 10.583, 7.316], [7.293, 1.828, 4.636], [10.33, 9.664, 10.331], [3.81, 3.19, 9.549], [8.033, 4.217, 2.539], [9.561, 9.82, 4.876], [1.031, 3.697, 4.827], [2.2, 10.239, 4.854]], "N": [[9.276, 5.918, 2.128], [2.854, 7.064, 9.537], [9.342, 0.404, 0.61], [8.943, 1.161, 6.208], [1.767, 8.177, 4.528], [6.735, 8.539, 2.612], [2.938, 10.579, 3.064], [3.5, 0.897, 5.815], [3.799, 9.484, 9.14], [3.255, 1.29, 8.637], [0.001, 2.082, 4.368], [8.37, 3.679, 4.449], [9.574, 2.996, 1.401], [0.971, 2.471, 6.769], [6.33, 0.405, 5.944], [5.651, 7.348, 9.631], [4.626, 5.576, 1.173], [0.527, 5.363, 0.444], [10.609, 7.776, 9.228], [7.559, 4.409, 7.105], [10.047, 8.109, 3.758], [8.844, 9.755, 8.749], [8.361, 0.168, 3.434]], "O": [[5.6, 3.043, 5.209], [5.092, 2.346, 0.141], [3.758, 3.482, 7.417], [7.819, 8.765, 5.112], [2.921, 3.912, 0.568], [9.131, 8.436, 0.722], [5.629, 0.775, 3.566], [3.973, 8.099, 0.915], [6.693, 5.802, 2.997], [1.155, 1.443, 1.581], [3.049, 0.379, 0.364], [0.464, 10.696, 6.007], [0.443, 5.513, 4.174], [9.993, 8.406, 6.663], [8.737, 6.23, 5.306], [10.444, 2.382, 9.787], [5.996, 0.826, 8.606], [6.132, 9.174, 7.341], [2.99, 3.418, 4.671], [7.563, 5.467, 10.379], [7.856, 2.199, 9.927], [9.688, 5.109, 9.042], [1.288, 10.183, 9.279], [1.433, 4.094, 2.588], [5.339, 4.497, 9.093], [6.862, 2.632, 2.421], [1.76, 6.735, 6.775], [5.233, 6.434, 6.748], [3.17, 9.092, 6.628], [1.789, 3.792, 9.249], [1.443, 7.07, 2.08], [4.723, 8.42, 4.402], [6.358, 0.316, 0.838], [8.024, 7.112, 8.111], [0.325, 10.336, 3.53], [10.273, 4.555, 6.357], [1.064, 9.586, 1.224], [4.154, 2.433, 2.695], [3.834, 6.003, 3.826]], "Si": [[8.67, 4.659, 5.798], [9.315, 8.242, 8.164], [10.619, 1.441, 5.96], [4.224, 8.11, 10.042], [9.178, 2.005, 0.042], [2.816, 10.776, 9.604], [2.118, 0.069, 1.668]], "Zr": [[7.857, 9.943, 1.571], [3.372, 7.291, 5.443], [9.533, 6.391, 0.069], [5.476, 4.398, 6.814], [5.09, 7.181, 2.519], [2.508, 6.229, 0.503], [7.627, 0.177, 7.546], [3.535, 4.273, 2.632], [0.128, 7.014, 5.42], [1.825, 8.221, 8.291], [8.185, 7.204, 3.555], [0.124, 3.704, 8.261], [10.139, 1.257, 2.632], [0.919, 3.359, 0.537]]}}, "run_times": ["melt and quench on the learned potential PET-MAD-S 1.6 (with VASP's single points, to correct its pressure), 6 runs (96 to 104 atoms): 5,432 to 6,965 s each on 4 vCPUs (AMD EPYC).", "r²SCAN+rVV10 relaxation in VASP, 6 runs (96 to 104 atoms): 386 to 757 s each on 16 vCPUs (AMD EPYC).", "r²SCAN response to a field in VASP, 4 runs (96 to 101 atoms): 1,363 to 2,137 s each on 16 vCPUs (AMD EPYC, Intel Xeon).", "r²SCAN+rVV10 force constants in VASP, 4 runs (96 to 101 atoms): 455 to 682 s each on 16 vCPUs (AMD EPYC, Intel Xeon).", "r²SCAN+rVV10 elastic constants in VASP, 6 runs (96 to 104 atoms): 708 to 1,159 s each on 16 vCPUs (AMD EPYC, Intel Xeon).", "HSE06 levels in VASP, 4 runs (96 to 101 atoms): 198 to 301 s each on 16 vCPUs (AMD EPYC, Intel Xeon).", "r²SCAN optical spectrum in VASP, 4 runs (96 to 101 atoms): 498 to 830 s each on 16 vCPUs (AMD EPYC, Intel Xeon)."]}